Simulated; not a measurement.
{"formula": "CuAl0.125Ga0.875Se2", "space_group": "I-42d", "property": "random alloy", "of": {"alloy": "CuAl1-xGaxSe2", "x": 0.875}, "method": {"name": "r²SCAN on a special quasirandom cell of 96 atoms, at 0 K and without the entropy of mixing; the gap is HSE06's without spin–orbit coupling, self-consistent on one k-point, plus what a dense mesh adds in the end members, and with degenerate band edges averaged", "program": "The DFT code, and icet 4.0 for the arrangement", "known_error": "In our tests on 14 alloys of tetrahedral semiconductors, the gap (with spin–orbit coupling, where that was calculated) was on average 0.2 eV narrower than the measured one (mostly at low temperature); and six alloys' interaction parameters lay on average 0.03 eV from those fitted to phase diagrams, usually above."}, "notes": ["The gap with spin–orbit coupling is HSE06's, less the 0.03 eV that the coupling takes from the end members' gaps in r²SCAN, in proportion.", "In our tests two codes' mixing energies differed by up to 1.3 meV per atom, which here would be 0.05 eV in the interaction parameter.", "The cell holds only 3 Al atoms, so it is a rough stand-in for a random alloy, above all for the bowing.", "The distances are means over each shared site's 4 nearest atoms.", "The formation energy is relative to fcc Cu, fcc Al, α-Ga and trigonal Se."], "values": {"band_gap_eV": 1.44, "band_gap_with_spin_orbit_eV": 1.41, "gap_type": "direct", "valence_top_at": "Γ", "conduction_bottom_at": "Γ", "bowing_at_this_x_eV": 0.25, "end_members_gaps_in_this_structure_eV": {"CuAlSe2": 2.28, "CuGaSe2": 1.35}, "mixing_energy_meV_per_atom": 0.3, "interaction_parameter_eV_per_shared_site": 0.011, "formation_energy_eV_per_atom": -0.597, "density_g_per_cm3": 5.45, "volume_Å3_per_atom": 21.79, "volume_above_vegards_law_percent": 0.0, "mean_nearest_neighbour_distances_Å": {"Al–Se": 2.41, "Ga–Se": 2.43}}, "structure": {"cell": {"a": 5.607, "c": 11.091}, "sites": [["Cu", "4a", 0, 0, 0], [{"Al": 0.125, "Ga": 0.875}, "4b", 0, 0, 0.5], ["Se", "8d", 0.2471, 0.25, 0.125]], "relaxed_in": "r²SCAN", "starting_structure": "one between the relaxed CuAlSe2 and CuGaSe2, both begun in the structure of CuAlSe2, which is a measured one from the Crystallography Open Database"}, "ground_state": {"method": "r²SCAN", "program": "dft", "energy_above_hull_meV_per_atom": 0}, "notes_on_the_results": {"notes": ["The structure is the supercell's average, in CuAlSe2's symmetry, and the atoms lie up to 0.03 Å from its sites. A learned potential took the relaxation's first steps, and DFT finished it."]}, "run_times": {"this_property": ["r²SCAN single point, 2 runs (8 atoms): 6 s (245 k-points) and 9 s (75 k-points, spin-polarised) on 4 vCPUs.", "r²SCAN relaxation (8 atoms, 75 k-points, 4 steps): 11 s on 4 vCPUs (Intel Xeon Platinum 8488C).", "r²SCAN single point with band energies, 2 runs (8 atoms, 75 k-points): 7 s (bands at 38 k-points) and 8 s (bands at 11 k-points) on 4 vCPUs.", "The learned potential PET-MAD, first guess at the structure, which DFT may not use (8 atoms): 14 s on 4 vCPUs (AMD EPYC).", "r²SCAN single point, 5 runs (8 atoms): from 12 s (75 k-points, spin-polarised) to 15 s (96 k-points) on 4 vCPUs (AMD EPYC), summing to 70 s.", "r²SCAN relaxation (8 atoms, 5×5×5 k-mesh, 5 steps): 17 s on 4 vCPUs (AMD EPYC).", "r²SCAN relaxation (96 atoms, 2×2×2 k-mesh, 4 steps): 2.4 min on 16 vCPUs (AMD EPYC).", "r²SCAN single point with band energies, 4 runs (8 atoms): from 9 s (147 k-points, bands at 3 k-points) to 25 s (147 k-points, bands at 90 k-points) on 4 vCPUs (AMD EPYC), summing to 52 s.", "r²SCAN single point with band energies (96 atoms, 1 k-point, bands at 1 k-point): 28 s on 16 vCPUs (AMD EPYC).", "The learned potential PET-MAD, relaxations of the shaken end members, with the choice of their supercell (96 atoms): 55 s on 4 vCPUs (AMD EPYC).", "HSE06 single point with band energies, 4 runs (8 atoms, bands at 2 k-points): from 17 s (12 k-points) to 24 s (5×5×5 k-mesh) on 16 vCPUs (AMD EPYC), summing to 87 s.", "icet and the learned potential PET-MAD, search for a special quasirandom structure, and its relaxation to start DFT from (96 atoms): 44 s on 4 vCPUs (AMD EPYC).", "r²SCAN+SOC single point with band energies, 2 runs (8 atoms, 12 k-points, bands at 2 k-points): 22 to 24 s each on 4 vCPUs (AMD EPYC).", "HSE06 single point with unfolded bands (96 atoms, 1 k-point, bands at 1 k-point): 17 min on 32 vCPUs (AMD EPYC).", "Together these used 11 vCPU-hours.", "Its runs, timed or not, include those on its pure end members."]}}